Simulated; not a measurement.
{"formula": "RbSn2Cl5", "space_group": "I4/mcm", "property": "vacancy", "of": {"defect": "Rb vacancy", "charge": 0}, "method": {"name": "r²SCAN+rVV10 supercell, relaxed in a fixed cell", "program": "dft", "known_error": "In 25 pure metals the vacancy's energy was 0.3 eV from the measured one on average and up to 1.1 eV off, and five vacancies other than O's in compounds with a gap were 0.2 to 1.1 eV too low; no alloy or metallic compound was checked, and of magnetic compounds only two oxides, whose O vacancies were 0.3 and 0.9 eV too high."}, "notes": ["It is in a supercell of 64 atoms that repeats every 11.3 Å.", "In the compound the chemical potential of Rb is at most its element's, and wherever it is lower, the vacancy costs less by as much.", "Only the neutral defect was calculated, though in a crystal with a gap a charged one may cost less.", "The values leave out spin–orbit coupling.", "The remaining notes are on the crystal's structure and ground state.", "The gap of a halide in r²SCAN+rVV10 is typically 25 to 35% too narrow, by our tests."], "caution": "Some of these results are doubtful; see the notes after them.", "structure": {"cell": {"a": 7.99, "c": 14.056}, "sites": [["Rb", "4a", 0, 0, 0.25], ["Sn", "8h", 0.1751, 0.6751, 0], ["Cl", "4c", 0, 0, 0], ["Cl", "16l", 0.1669, 0.6669, 0.3665]], "relaxed_in": "r²SCAN+rVV10", "starting_structure": "a calculated one from the Materials Cloud three-dimensional crystals database, as copied in the data set Massive Atomic Diversity"}, "values": {"formation_energy_with_its_atom_put_in_its_element_eV": 5.27, "the_same_with_no_atom_moved_eV": 5.44, "element_as": "bcc Rb (space group Im-3m)", "change_of_net_moment_muB": null}, "ground_state": {"method": "r²SCAN+rVV10", "program": "dft", "energy_above_hull_meV_per_atom": 0, "magnetic_order": "none"}, "notes_on_the_results": {"notes": ["Relaxing moves the nearest atoms: 10 Cl by 0.05 Å outwards on average.", "It has no moment in this cell, where both spins share an odd number of electrons equally, though a lone vacancy would have at least one unpaired. The crystal's gap in r²SCAN+rVV10 is 3.20 eV, and the vacancy leaves 1.0 empty states about 0.1 eV above the valence band.", "Many real oxides, nitrides and halides trap a hole on one or two anions beside a cation's vacancy, and a functional without exact exchange tends to spread it. So such a vacancy's empty levels may lie much deeper in the gap, and nothing here shows that it is a shallow acceptor.", "A learned potential (PET-OMat) gave DFT its first guess, and found no other low minimum by pushing the atoms around this vacancy."]}, "run_times": {"this_property": ["The learned potential PET-OMat, relaxations of a supercell with a vacancy (63 atoms, 1 defect position): 40 s on 16 vCPUs (AMD EPYC).", "r²SCAN+rVV10 relaxation in a fixed cell, 2 runs (4 k-points): 19 s (63 atoms, 4 steps) and 22 s (64 atoms, 5 steps) on 16 vCPUs (AMD EPYC).", "r²SCAN+rVV10 single point, 3 runs (63 atoms): from 20 s to 23 s (both of those: 4 k-points, spin-polarised) on 16 vCPUs (AMD EPYC), summing to 63 s.", "r²SCAN+rVV10 single point, 2 runs: 10 s (16 atoms, 32 k-points) and 39 s (63 atoms, 4 k-points) on 4 vCPUs (AMD EPYC).", "Together these used 42 vCPU-minutes.", "Its runs, timed or not, include those on the perfect crystal, but not any shared ones behind its element's energy."]}}